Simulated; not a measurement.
{"formula": "Ni6AlB3", "space_group": "Cmc2_1", "property": "Bader charges", "method": {"name": "r²SCAN, with Bader's analysis of the density", "program": "our DFT code", "known_error": "In our tests on over 100 crystals, our DFT code's and VASP's mean charges of an element differed by 0.01 e in the median, and by about 0.3 e at most, in perchlorates, where our DFT code's match a calculation with all the electrons."}, "notes": ["Sites are numbered by element in the order of the structure's list, and are given only where an element's atoms differ by 0.05 e or more.", "A Bader charge is not an oxidation state: in a salt it's usually smaller, and in an alloy it also counts how the atoms share the space.", "Our own script averages the atoms' charges, and gives any maximum of the density on a bond between two like atoms of a non-metal or metalloid to those atoms.", "Electrons between the atoms, as in an electride, count as an atom's unless the density has a maximum there."], "structure": {"cell": {"a": 7.816, "b": 9.356, "c": 5.213}, "sites": [["Ni", "4a", 0, 0.0182, 0], ["Ni", "4a", 0, 0.2293, 0.3151], ["Ni", "8b", 0.1671, 0.4602, 0.425], ["Ni", "8b", 0.2371, 0.2959, 0.058], ["Al", "4a", 0, 0.3047, 0.7505], ["B", "4a", 0, 0.4125, 0.1318], ["B", "8b", 0.1894, 0.1023, 0.233]], "relaxed_in": "r²SCAN", "starting_structure": "a calculated one from the Alexandria database"}, "values": {"mean_charges_e": {"Ni": -0.15, "Al": 2.08, "B": -0.4}, "charges_of_unlike_sites_e": {"Ni1": 0.19, "Ni2": -0.39, "Ni3": -0.07, "Ni4": -0.27, "B1": -0.61, "B2": -0.29}, "mean_basin_volumes_Å3": {"Ni": 11.0, "Al": 5.6, "B": 7.9}}, "ground_state": {"method": "r²SCAN", "program": "our DFT code", "energy_above_hull_meV_per_atom": 81, "magnetic_order": "none"}, "run_times": {"this_property": ["Our DFT code, r²SCAN single point with Bader charges (20 atoms, 448 k-points): 67 s on 16 vCPUs (Intel Xeon)."]}}